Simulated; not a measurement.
{"formula": "MgSc2S3", "space_group": "P-3m1", "property": "Bader charges", "method": {"name": "r²SCAN, with Bader's analysis of the density", "program": "our DFT code", "known_error": "In our tests on over 100 crystals, our DFT code's and VASP's mean charges of an element differed by 0.01 e in the median, and by about 0.3 e at most, in perchlorates, where our DFT code's match a calculation with all the electrons."}, "notes": ["Sites are numbered by element in the order of the structure's list, and are given only where an element's atoms differ by 0.05 e or more.", "A Bader charge is not an oxidation state: in a salt it's usually smaller, and in an alloy it also counts how the atoms share the space.", "Our own script averages the atoms' charges, and gives any maximum of the density on a bond between two like atoms of a non-metal or metalloid to those atoms.", "Electrons between the atoms, as in an electride, count as an atom's unless the density has a maximum there."], "values": {"mean_charges_e": {"Mg": 1.71, "Sc": 1.63, "S": -1.65}, "charges_of_unlike_sites_e": {"S1": -1.74, "S2": -1.61}, "mean_basin_volumes_Å3": {"Mg": 5.6, "Sc": 10.8, "S": 26.4}}, "structure": {"cell": {"a": 3.677, "c": 9.085}, "sites": [["Mg", "1a", 0, 0, 0], ["Sc", "2d", "1/3", "2/3", 0.347], ["S", "1b", 0, 0, 0.5], ["S", "2d", "1/3", "2/3", 0.8354]], "relaxed_in": "r²SCAN", "starting_structure": "a calculated one from the Open Quantum Materials Database"}, "ground_state": {"method": "r²SCAN", "program": "our DFT code", "energy_above_hull_meV_per_atom": 23, "magnetic_order": "none"}, "run_times": {"this_property": ["Our DFT code, r²SCAN single point with Bader charges (6 atoms, 882 k-points): 11 s on 4 vCPUs (AMD EPYC)."]}}